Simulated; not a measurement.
{"formula": "Co2CrO5", "space_group": "C2/c", "property": "Bader charges", "method": {"name": "r²SCAN+U (U = 2.3 eV on Co and 1 eV on Cr), with Bader's analysis of the density", "program": "our DFT code", "known_error": "In our tests on over 100 crystals, our DFT code's and VASP's mean charges of an element differed by 0.01 e in the median, and by about 0.3 e at most, in perchlorates, where our DFT code's match a calculation with all the electrons."}, "notes": ["Sites are numbered by element in the order of the structure's list, and are given only where an element's atoms differ by 0.05 e or more.", "A Bader charge is not an oxidation state: in a salt it's usually smaller, and in an alloy it also counts how the atoms share the space.", "Our own script averages the atoms' charges, and gives any maximum of the density on a bond between two like atoms of a non-metal or metalloid to those atoms.", "The remaining notes are on the crystal's structure and ground state.", "r²SCAN+U can choose the wrong magnetic order, or give one to a crystal that really has none."], "values": {"mean_charges_e": {"Co": 1.54, "Cr": 2.04, "O": -1.03}, "charges_of_unlike_sites_e": {"O1": -1.1, "O2": -1.04, "O3": -0.97}, "mean_basin_volumes_Å3": {"Co": 7.1, "Cr": 6.9, "O": 10.3}}, "structure": {"cell": {"a": 9.284, "b": 4.89, "c": 6.881, "beta": 111.79}, "sites": [["Co", "8f", 0.12, 0.4926, 0.2079], ["Cr", "4a", 0, 0, 0], ["O", "4e", 0, 0.7996, 0.25], ["O", "8f", 0.0852, 0.3453, 0.4439], ["O", "8f", 0.1882, 0.1522, 0.153]], "relaxed_in": "r²SCAN+U (U = 2.3 eV on Co and 1 eV on Cr)", "starting_structure": "a calculated one from the Open Quantum Materials Database"}, "ground_state": {"method": "r²SCAN+U", "program": "our DFT code", "energy_above_hull_meV_per_atom": 96, "magnetic_order": "antiferromagnetic"}, "notes_on_the_results": {"notes": ["The remaining notes are on the crystal's structure and ground state.", "In our tests on oxides of tetravalent or pentavalent Cr, so narrow a gap in r²SCAN with a U was typically a quarter of HSE06's. So it may be several times too narrow, though the only one that we could set against measurement was too wide."]}, "run_times": {"this_property": ["Our DFT code, r²SCAN+U single point with Bader charges (32 atoms, 144 k-points, spin-polarised): 4.3 min on 16 vCPUs (AMD EPYC)."]}}